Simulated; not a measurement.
{"formula": "Cs3F5", "space_group": "Fdd2", "property": "refractive index and optical absorption", "method": {"name": "r²SCAN by independent particles, moved to HSE06's gap, without excitons, local fields, phonons or spin–orbit coupling", "program": "dft", "known_error": "We have no test on magnets, and in our tests on 54 other crystals with direct gaps over 1.2 eV, it missed the refractive index measured below the gap by 3% on average."}, "notes": ["The onsets share the error of HSE06's gap. We have no test on such magnets, and in our tests on 44 magnetic insulators of 3d metals HSE06 missed the measured gap by 0.7 eV on average.", "The remaining notes are on the crystal's structure and ground state.", "Where the moments lie on non-metals, the gap in r²SCAN can be far narrower than a hybrid functional's.", "r²SCAN can choose the wrong magnetic order, or give one to a crystal that really has none."], "caution": "Some of these results are doubtful; see the notes after them.", "values": {"refractive_index_at_long_wavelengths": 1.67, "electronic_permittivity": 2.77, "refractive_index_at_589_nm": 1.86, "refractive_index_at_589_nm_by_polarisation": {"along a": 1.96, "along b": 2.03, "along c": 1.55}, "birefringence_at_long_wavelengths": 0.226, "birefringence_at_589_nm": 0.481, "abbe_number": null, "onset_of_direct_absorption_at_1_per_μm_eV": 2.52, "onset_above_band_gap_eV": 0.0, "onset_of_direct_absorption_at_10_per_μm_eV": 2.53, "direct_absorption_at_589_nm_per_μm": 0, "efficiency_of_an_ideal_solar_cell_0.5_μm_thick_by_direct_absorption_percent": 10.0}, "structure": {"cell": {"a": 5.464, "b": 17.643, "c": 15.182}, "sites": [["Cs", "8a", 0, 0, 0], ["Cs", "16b", 0.03, 0.1639, 0.5203], ["F", "8a", 0, 0, 0.4254], ["F", "16b", 0.0575, 0.1383, 0.1151], ["F", "16b", 0.0427, 0.1888, 0.9108]], "relaxed_in": "r²SCAN", "starting_structure": "a calculated one from the Alexandria database"}, "ground_state": {"method": "r²SCAN", "program": "dft", "energy_above_hull_meV_per_atom": 48, "magnetic_order": "antiferromagnetic", "kind_of_order_is_decided_in_this_method": false}, "notes_on_the_results": {"notes": ["Every transition is moved up by 1.43 eV, which makes the least direct gap 2.52 eV, as in HSE06. That is also its band gap.", "The transition across r²SCAN's least direct gap is weak: its Kane energy 2|p|²/m is 0.13 eV, as a mean over polarisations (0.18 along a, 0.21 along b and 0.00 along c). That is summed over the 2 transitions within about 0.03 eV of the lowest. No transition at that point up to 3.0 eV higher has a mean Kane energy of 1 eV. But absorption is strong just above that gap, so the transition across the least direct gap doesn't describe the edge.", "Some polarisation reaches 1 per μm at 2.52 eV, and at 2.63 eV all of them do, a spread of 0.11 eV. By axis, it is first reached at 2.52 eV along a, 2.52 eV along b and 2.63 eV along c.", "Up to 10 eV, the mean ε₂, smoothed by 0.1 eV, has peaks of 4.1 at 2.6 eV and 4.5 at 4.9 eV.", "The mean index rises by 1.1028 from 656 to 486 nm, for an Abbe number of 0.8, which doesn't count, since the crystal absorbs at or near those wavelengths.", "Sunlight (AM1.5G) offers 5.9 mA/cm² above the band gap of 2.52 eV, of which a film 500 nm thick on a mirror, with no reflection at its front, absorbs 4.9. With only the radiative loss of a perfect absorber with that gap, a film's efficiency would be 10.0%. That is as uncertain as the absorption near the edge.", "The shift exceeds the gap that it corrects, so the strength of the absorption near the edge is uncertain. Where that absorption is strong, the index is uncertain too, even at long wavelengths. In a magnet one shift for all transitions is crude, and those within an ion's own shell, which colour many such crystals, are missing.", "The order of its spins splits polarisations that the given structure makes alike, so the spread of the onsets is unsure, and the birefringence may owe something to that order.", "The remaining notes are on the crystal's structure and ground state.", "The magnetic order is undecided, since the lowest states are too close to rank with confidence.", "The gap depends on the order: in r²SCAN and on the same k-points, another state, with a net moment of 2.0 μB per formula unit, has a gap that is 0.17 eV narrower."]}, "run_times": {"this_property": ["HSE06 single point with band energies (32 atoms, 12 k-points, bands at 4 k-points, spin-polarised): 66 s on 32 vCPUs (Intel Xeon).", "r²SCAN single point with independent-particle optics (32 atoms, 80 k-points, 20-point k-mesh for the optics, 260 bands, k·p interpolation between the k-points, spin-polarised): 3.1 min on 16 vCPUs (Intel Xeon).", "r²SCAN single point with independent-particle optics (32 atoms, 80 k-points, 1 k-point for the optics, 46 empty bands, spin-polarised): 83 s on 16 vCPUs (Intel Xeon).", "Together these used 1.8 vCPU-hours."]}}